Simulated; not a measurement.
{"formula": "Li2RhPtCd2In2", "space_group": "P-4m2", "property": "relaxed structure and formation energy", "method": {"name": "r²SCAN", "program": "dft", "known_error": "On alloys and other crystals with few anions or none in our tests, it missed measured formation enthalpies by 0.05 eV per atom and volumes by 1.5% on average. Its competing phases and elements may have used any of our builds. Put on one zero, their energies agreed within 0.13 meV per atom in nine of ten, but about one magnetic run in fifty ended in another state."}, "notes": ["A learned potential took the relaxation's first steps, and DFT finished it. No distortion of lower symmetry was looked for, except any that an order of spins or orbitals brings, so the crystal may be unstable against one.", "The values with spin–orbit coupling rest on a further run, with no atom moved. All the others leave it out.", "The hull is built from a list of measured and predicted phases of these elements, in the same method. Most of those were relaxed by a learned potential and then loosely by DFT, which in a few left the potential's cell as it was.", "In our tests the cohesive energies of 22 transition metals missed by 0.4 eV per atom on average, and a compound carries its elements' errors in proportion.", "The states at the Fermi level are averaged over about 0.1 eV.", "A label such as Li1 counts that element's sites, in the structure's order.", "Our list of phases has no other structure of this formula, so none was compared."], "values": {"formation_energy_eV_per_atom": -0.484, "energy_above_hull_meV_per_atom": 2, "cohesive_energy_eV_per_atom": 3.14, "band_gap_eV": 0.0, "states_at_fermi_level_per_eV_per_atom": 0.33, "unenhanced_sommerfeld_coefficient_mJ_per_K2_per_mol_of_atoms": 0.78, "density_g_per_cm3": 9.37, "volume_Å3_per_atom": 16.98, "magnetic_order": "none", "formation_energy_with_spin_orbit_eV_per_atom": -0.475, "band_gap_with_spin_orbit_eV": 0.0, "states_at_fermi_level_with_spin_orbit_per_eV_per_atom": 0.33, "dimensions_of_bonding": 3, "is_polar": false, "nearest_neighbours_Å": {"Li–In": 2.78, "Rh–In": 2.78, "Li–Cd": 2.79, "Pt–Cd": 2.82}, "neighbours": {"Li1": "4 In at 2.78 Å, 4 Cd at 2.79 Å, 4 Rh at 3.22 Å and 2 Pt at 3.27 Å", "Li2": "4 Cd at 2.82 Å, 4 In at 2.83 Å, 4 Pt at 3.22 Å and 2 Rh at 3.27 Å", "Rh": "4 In at 2.78 Å, 4 Cd at 2.79 Å and 6 Li (4 at 3.22 and 2 at 3.27 Å)", "Pt": "4 Cd at 2.82 Å, 4 In at 2.83 Å and 6 Li (4 at 3.22 and 2 at 3.27 Å)", "Cd": "4 Li (2 at 2.79 and 2 at 2.82 Å), 2 Rh at 2.79 Å, 2 Pt at 2.82 Å and 5 In (1 at 3.21 and 4 at 3.22 Å)", "In": "4 Li (2 at 2.78 and 2 at 2.83 Å), 2 Rh at 2.78 Å, 2 Pt at 2.83 Å and 5 Cd (1 at 3.21 and 4 at 3.22 Å)"}, "lowest_mixture_of_other_formulas": [{"formula": "LiPtCd2", "space_group": "Fm-3m", "share_of_atoms": 0.5, "formation_energy_eV_per_atom": -0.475, "structure_is_from": "the Materials Project"}, {"formula": "LiRhIn2", "space_group": "Fm-3m", "share_of_atoms": 0.5, "formation_energy_eV_per_atom": -0.498, "structure_is_from": "the Materials Project"}], "energy_above_that_mixture_meV_per_atom": 2}, "structure": {"cell": {"a": 4.555, "c": 6.548}, "sites": [["Li", "1a", 0, 0, 0], ["Li", "1c", 0.5, 0.5, 0.5], ["Rh", "1b", 0.5, 0.5, 0], ["Pt", "1d", 0, 0, 0.5], ["Cd", "2g", 0, 0.5, 0.2464], ["In", "2g", 0, 0.5, 0.7561]], "relaxed_in": "r²SCAN", "before_relaxation": {"source": "a calculated one from the Open Quantum Materials Database", "space_group": "P-4m2", "cell": {"a": 4.605, "c": 6.527}, "sites": [["Li", "1a", 0, 0, 0], ["Li", "1c", 0.5, 0.5, 0.5], ["Rh", "1b", 0.5, 0.5, 0], ["Pt", "1d", 0, 0, 0.5], ["Cd", "2g", 0, 0.5, 0.2464], ["In", "2g", 0, 0.5, 0.7555]]}}, "notes_on_the_results": {"notes": ["The formation energy is relative to bcc Li, fcc Rh, fcc Pt, hcp Cd and tetragonal In.", "No lower state came from starting with parallel or opposed spins."]}, "run_times": {"relaxation_and_ground_state": ["The learned potential PET-MAD, first guess at the structure, which DFT may not use (8 atoms): 12 s on 4 vCPUs (AMD EPYC).", "r²SCAN single point, 9 runs: from 14 s (8 atoms, 256 k-points, light settings) to 57 s (16 atoms, 128 k-points, spin-polarised, light settings) on 4 vCPUs (Intel Xeon), summing to 4.4 min.", "r²SCAN single point (16 atoms, 128 k-points, spin-polarised, light settings): 23 s on 16 vCPUs (Intel Xeon).", "r²SCAN relaxation (8 atoms, 256 k-points, 5 steps): 21 s on 4 vCPUs (Intel Xeon).", "r²SCAN single point with band energies (8 atoms, 360 k-points, bands at 157 k-points): 30 s on 4 vCPUs (Intel Xeon).", "r²SCAN single point with density of states (8 atoms, 245 k-points, 1,960-point k-mesh for the density of states): 23 s on 4 vCPUs (Intel Xeon).", "r²SCAN+SOC single point with density of states (8 atoms, 245 k-points, 1,960-point k-mesh for the density of states): 55 s on 16 vCPUs (Intel Xeon).", "Together these used 44 vCPU-minutes."]}}